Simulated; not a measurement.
{"formula": "Ba4PCl5", "space_group": "Immm", "property": "refractive index and optical absorption", "method": {"name": "r²SCAN+rVV10 by independent particles, moved to HSE06's gap, without excitons, local fields, phonons or spin–orbit coupling", "program": "dft", "known_error": "In our tests on 54 crystals with direct gaps over 1.2 eV, it missed the refractive index measured below the gap by 3% on average, while Abbe numbers were about a quarter too high, and absorption near the edge was often only half the measured."}, "notes": ["The onsets share the error of HSE06's gap. In our tests on 150 semiconductors to which it gave 1 to 4 eV, HSE06 missed the measured gap by 0.3 eV on average, and was up to about 1 eV too narrow in ionic ones.", "The remaining notes are on the crystal's structure and ground state.", "The gap of a halide in r²SCAN+rVV10 is typically 25 to 35% too narrow, by our tests."], "values": {"refractive_index_at_long_wavelengths": 1.93, "electronic_permittivity": 3.72, "refractive_index_at_589_nm": 2.07, "refractive_index_at_589_nm_by_polarisation": {"along a": 2.14, "along b": 2.01, "along c": 2.05}, "birefringence_at_long_wavelengths": 0.045, "birefringence_at_589_nm": 0.125, "abbe_number": null, "onset_of_direct_absorption_at_1_per_μm_eV": 2.39, "onset_above_band_gap_eV": 0.06, "onset_of_direct_absorption_at_10_per_μm_eV": 3.11, "direct_absorption_at_589_nm_per_μm": 0, "efficiency_of_an_ideal_solar_cell_0.5_μm_thick_by_direct_absorption_percent": 14.0}, "structure": {"cell": {"a": 4.746, "b": 8.487, "c": 17.508}, "sites": [["Ba", "4g", 0, 0.2512, 0], ["Ba", "4i", 0, 0, 0.3131], ["P", "2c", 0.5, 0.5, 0], ["Cl", "2b", 0, 0.5, 0.5], ["Cl", "8l", 0, 0.258, 0.1753]], "relaxed_in": "r²SCAN+rVV10", "starting_structure": "a calculated one from the Alexandria database"}, "ground_state": {"method": "r²SCAN+rVV10", "program": "dft", "energy_above_hull_meV_per_atom": 53, "magnetic_order": "none"}, "notes_on_the_results": {"notes": ["Every transition is moved up by 0.50 eV, which makes the least direct gap 2.38 eV, as in HSE06. The band gap in HSE06 is 2.33 eV, and without phonons nothing is absorbed between the two.", "The transition across r²SCAN+rVV10's least direct gap, at Γ, is weak: its Kane energy 2|p|²/m is 0.92 eV, as a mean over polarisations (2.8 along a, 0.00 along b and 0.00 along c). The first transition at that point whose mean Kane energy is 1 eV or more lies 2.85 eV higher.", "Some polarisation reaches 1 per μm at 2.38 eV, and at 2.82 eV all of them do, a spread of 0.44 eV. By axis, it is first reached at 2.38 eV along a, 2.52 eV along b and 2.82 eV along c.", "Up to 9 eV, the mean ε₂, smoothed by 0.1 eV, has peaks of 2.2 at 3.3 eV and 3.1 at 5.9 eV.", "The mean index rises by 0.1404 from 656 to 486 nm, for an Abbe number of 7.6, which doesn't count, since the crystal absorbs at or near those wavelengths.", "Sunlight (AM1.5G) offers 8.5 mA/cm² above the band gap of 2.33 eV, of which a film 500 nm thick on a mirror, with no reflection at its front, absorbs 7.5 by direct transitions. With only the radiative loss of a perfect absorber with that gap, a film's efficiency would be 14.0%."]}, "run_times": {"this_property": ["HSE06 single point with band energies (10 atoms, 36 k-points, bands at 5 k-points): 20 s on 16 vCPUs (Intel Xeon).", "r²SCAN+rVV10 single point with independent-particle optics (10 atoms, 48 k-points, 121 bands, k·p interpolation between the k-points): 55 s on 4 vCPUs (Intel Xeon).", "r²SCAN+rVV10 single point with independent-particle optics (10 atoms, 48 k-points, 1 k-point for the optics, 41 empty bands): 35 s on 4 vCPUs (Intel Xeon).", "Together these used 11 vCPU-minutes."]}}